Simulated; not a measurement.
{"formula": "Mo2AsS2", "space_group": "P2_1/m", "property": "optical response and colour of a metal", "method": {"name": "r²SCAN", "program": "dft", "known_error": "In our tests on 21 metals, its reflectance near 633 nm missed the measured one by 4 percentage points in the median, but by 19 to 28 in copper, TiN and AuAl₂, and in an earlier test by 38 in VN."}, "notes": ["The spectrum is that of independent particles, without local fields or spin–orbit coupling. The free electrons' damping isn't calculated, but taken as 0.1 eV. The transitions between bands are smeared by 0.1 eV, and their lifetimes, which would smooth peaks and dips, are left out.", "A reflectance is a flat surface's at normal incidence, and the colour is that of its mirror reflection in daylight. They and ε are means over polarisations. The film is free-standing and has that mean ε, and the sunlight is AM1.5G. The sphere is far smaller than the wavelength, and a value for a range is a mean over photon energy.", "The lowest plasmon is taken as the first energy at which ε₁ rises through zero with an ε₂ under 2, or under 5 if that zero is sharp. The strongest peak of energy loss can lie far higher. Over 8 eV ε₁ often grazes zero, so the plasmon can be many eV wide, and another zero could have counted. Its energy hasn't been tested against measurement."], "values": {"unscreened_plasma_energy_of_free_electrons_eV": 2.67, "least_unscreened_plasma_energy_over_polarisations_eV": 1.24, "polarisation_of_plasmon_and_onset": "in the direction in which the crystal conducts best", "lowest_plasmon_eV": 22.54, "interband_onset_eV": null, "reflectance_percent": {"450 nm": 44, "550 nm": 42, "633 nm": 39, "650 nm": 39}, "permittivity_at_633_nm": {"ε1": 13, "ε2": 10}, "interband_ε2": {"0.5 eV": 28, "0.75 eV": 16, "1 eV": 10, "1.25 eV": 11, "1.5 eV": 12, "2 eV": 10, "3 eV": 16, "5 eV": 11}, "colour_CIELAB": {"L*": 71, "a*": -2, "b*": -3, "C*": 3}, "sunlight_absorbed_by_an_opaque_piece_percent": 57, "daylight_through_a_10_nm_film_percent": 30, "width_of_hyperbolic_range_eV": 0.0, "absorption_of_a_small_sphere_in_water_um2_per_um3": {"400 to 700 nm": 8.0, "700 to 1350 nm": 4.9}, "mean_interband_ε2_from_800_to_2500_nm": 14}, "structure": {"cell": {"a": 6.323, "b": 3.201, "c": 8.761, "beta": 103.33}, "sites": [["Mo", "2e", 0.1084, 0.25, 0.1228], ["Mo", "2e", 0.3237, 0.25, 0.5139], ["As", "2e", 0.9857, 0.25, 0.6539], ["S", "2e", 0.4974, 0.25, 0.3021], ["S", "2e", 0.7337, 0.25, 0.0168]], "relaxed_in": "r²SCAN", "starting_structure": "a calculated one from the Alexandria database"}, "ground_state": {"method": "r²SCAN", "program": "dft", "energy_above_hull_meV_per_atom": 42, "magnetic_order": "none"}, "notes_on_the_results": {"notes": ["The free electrons' plasma energy is 2.67 eV (3.5 along b, 2.8 at 39° from c and 1.2 at 26° from a). The plasmon is given for light polarised in the direction in which the crystal conducts best. That polarisation's ε₁ first rises through zero at 0.92 eV, but with an ε₂ of 13 that is too damped to count as a plasmon. The lowest zero that is sharp, or has little loss, is the plasmon at 22.54 eV.", "Up to 8 eV, the mean ε₂ of the transitions between bands has a local peak of 17 at 3.4 eV. For light polarised in the direction in which the crystal conducts best, the ε₂ of the transitions between bands is already over 1 at 0.3 eV, the lowest energy that is looked at, so no onset is given. A clear window, in which it stays under 1 just above the plasmon, is looked for only where the plasmon lies under 5 eV.", "At 633 nm, depending on the polarisation, the reflectance runs from 36 to 42%, a contrast of 5 points by the unrounded values.", "Between 0.5 and 5 eV, a small sphere of it in water absorbs with its most prominent peak at 0.93 eV, where its cross-section for each volume is 5.3 μm² per μm³ and ε is 0.33 + 13i for the polarisation that absorbs most. By 5 eV that cross-section has risen further, to 42. The sphere's plasmon needs ε₁ near −3.5 and a small ε₂.", "From 4.09 eV to 6.08 eV, ε₁ is negative for one polarisation and positive for another, and that is the widest of several such stretches. But to count as hyperbolic it has to be larger in size than ε₂ in both, and no such range is 0.05 eV wide. Within that stretch it comes nearest at 5.04 eV, where ε is −3.9 + 10i along b and 4.3 + 10i at 36° from c."]}, "run_times": {"this_property": ["r²SCAN single point with independent-particle optics (10 atoms, 336 k-points, 168-point k-mesh for the optics, 128 bands, k·p interpolation between the k-points): 91 s on 4 vCPUs (AMD EPYC)."]}}